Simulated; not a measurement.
{"formula": "Sr2Ti2Sb2OF2", "space_group": "I4/mmm", "property": "vacancy", "of": {"defect": "Sb vacancy", "charge": 0}, "method": {"name": "r²SCAN supercell, relaxed in a fixed cell", "program": "dft", "known_error": "In 25 pure metals the vacancy's energy was 0.3 eV from the measured one on average and up to 1.1 eV off; no alloy or metallic compound was checked, and of magnetic compounds only two oxides, whose O vacancies were 0.3 and 0.9 eV too high."}, "notes": ["It is in an antiferromagnetic supercell of 72 atoms that repeats every 11.6 Å.", "In the compound the chemical potential of Sb is at most its element's, and wherever it is lower, the vacancy costs less by as much.", "The values leave out spin–orbit coupling.", "The remaining notes are on the crystal's structure and ground state.", "Without a U, r²SCAN can turn an insulating oxide or halide with moments into a metal.", "r²SCAN can give a metal moments that are too large, or that the real one lacks, and can choose the wrong order."], "caution": "The crystal's structure or ground state is in some doubt; see the notes after the results.", "values": {"formation_energy_with_its_atom_put_in_its_element_eV": 2.64, "the_same_with_no_atom_moved_eV": 2.91, "element_as": "rhombohedral Sb (space group R-3m)", "change_of_net_moment_muB": 0.1}, "structure": {"cell": {"a": 4.118, "c": 20.983}, "sites": [["Sr", "4e", 0, 0, 0.1838], ["Ti", "4c", 0, 0.5, 0], ["Sb", "4e", 0, 0, 0.4041], ["O", "2a", 0, 0, 0], ["F", "4d", 0, 0.5, 0.25]], "relaxed_in": "r²SCAN", "starting_structure": "a calculated one from the Materials Project"}, "ground_state": {"method": "r²SCAN", "program": "dft", "energy_above_hull_meV_per_atom": 0, "magnetic_order": "antiferromagnetic"}, "notes_on_the_results": {"notes": ["A magnetic order or a slight distortion makes its Sb atoms unlike, and this is the cheapest that was calculated.", "Relaxing moves the nearest atoms: 4 Ti by 0.07 Å outwards on average.", "A learned potential (PET-OMat) gave DFT its first guesses, and found no other low minimum by pushing the atoms around this vacancy. Also relaxed: another Sb, at the same energy (its largest move is Sb's 0.10 Å).", "The remaining notes are on the crystal's structure and ground state.", "In its magnetic order, a distortion strains the crystal by up to 0.6% and shifts atoms by up to 0.05 Å, which is averaged out in the structure that is given."]}, "run_times": {"this_property": ["The learned potential PET-OMat, relaxations of a supercell with a vacancy (71 atoms, 2 defect positions): 61 s on 16 vCPUs (Intel Xeon).", "r²SCAN relaxation in a fixed cell, 3 runs (18 k-points, spin-polarised, 5 steps): from 3.7 min (72 atoms) to 4.0 min (71 atoms) on 16 vCPUs (AMD EPYC), summing to 12 min.", "r²SCAN single point, 4 runs (spin-polarised): from 26 s (18 atoms, 72 k-points) to 3.4 min (71 atoms, 18 k-points) on 16 vCPUs (AMD EPYC), summing to 9.0 min.", "r²SCAN single point, 2 runs (71 atoms, 120 k-points, spin-polarised): 8.7 to 8.8 min each on 32 vCPUs (AMD EPYC).", "Together these used 15 vCPU-hours.", "Its runs, timed or not, include those on the perfect crystal, but not any shared ones behind its element's energy."]}}